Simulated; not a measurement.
{"formula": "Ba2PdZn6Ga", "space_group": "R-3m", "property": "optical response and colour of a metal", "method": {"name": "r²SCAN", "program": "dft", "known_error": "In our tests on 21 metals, its reflectance near 633 nm missed the measured one by 4 percentage points in the median, but by 19 to 28 in copper, TiN and AuAl₂, and in an earlier test by 38 in VN."}, "notes": ["The spectrum is that of independent particles, without local fields or spin–orbit coupling. The free electrons' damping isn't calculated, but taken as 0.1 eV. The transitions between bands are smeared by 0.1 eV, and their lifetimes, which would smooth peaks and dips, are left out.", "A reflectance is a flat surface's at normal incidence, and the colour is that of its mirror reflection in daylight. They and ε are means over polarisations. The film is free-standing and has that mean ε, and the sunlight is AM1.5G. The sphere is far smaller than the wavelength, and a value for a range is a mean over photon energy. The dip is the lowest clear local minimum from 390 to 750 nm, and its place is only rough.", "The lowest plasmon is taken as the first energy at which ε₁ rises through zero with an ε₂ under 2, or under 5 if that zero is sharp. The strongest peak of energy loss can lie far higher. Over 8 eV ε₁ often grazes zero, so the plasmon can be many eV wide, and another zero could have counted. Its energy hasn't been tested against measurement."], "structure": {"cell": {"a": 6.627, "c": 17.614}, "sites": [["Ba", "6c", 0, 0, 0.2065], ["Pd", "3a", 0, 0, 0], ["Zn", "18h", 0.1317, 0.8683, 0.6203], ["Ga", "3b", 0, 0, 0.5]], "relaxed_in": "r²SCAN", "starting_structure": "a calculated one from the Alexandria database"}, "values": {"unscreened_plasma_energy_of_free_electrons_eV": 2.93, "polarisation_of_plasmon_and_onset": "none, as they are those of the mean ε", "lowest_plasmon_eV": 10.5, "interband_onset_eV": null, "reflectance_percent": {"450 nm": 57, "550 nm": 57, "633 nm": 59, "650 nm": 61}, "permittivity_at_633_nm": {"ε1": -6.2, "ε2": 17}, "dip_in_reflectance": {"wavelength_nm": 580, "reflectance_percent": 54}, "interband_ε2": {"0.5 eV": 83, "0.75 eV": 51, "1 eV": 31, "1.25 eV": 30, "1.5 eV": 30, "2 eV": 16, "3 eV": 10, "5 eV": 4.2}, "plasmonic_quality_−ε1/ε2_at_633_nm": 0.36, "colour_CIELAB": {"L*": 80, "a*": -1, "b*": -1, "C*": 2}, "sunlight_absorbed_by_an_opaque_piece_percent": 38, "daylight_through_a_10_nm_film_percent": 24, "width_of_hyperbolic_range_eV": 0.0, "absorption_of_a_small_sphere_in_water_um2_per_um3": {"400 to 700 nm": 18, "700 to 1350 nm": 4.9}, "mean_interband_ε2_from_800_to_2500_nm": 41}, "ground_state": {"method": "r²SCAN", "program": "dft", "energy_above_hull_meV_per_atom": 62, "magnetic_order": "none"}, "notes_on_the_results": {"notes": ["With the transitions between bands, the lowest plasmon lies at 10.50 eV, where the mean ε₁ rises through zero and ε₂, with the free electrons' part, is 0.80.", "The mean ε₂ of the transitions between bands is already over 1 at 0.3 eV, the lowest energy that is looked at, so no onset is given. A clear window, in which it stays under 1 just above the plasmon, is looked for only where the plasmon lies under 5 eV.", "At 633 nm, depending on the polarisation, it reflects 57% across c and 64% along c, a contrast of 7 points.", "The absorption of a small sphere of it in water has no strong, clear peak between 0.5 and 5 eV, but rises to 119 μm² per μm³ by 5 eV. The sphere's plasmon needs ε₁ near −3.5 and a small ε₂."]}, "run_times": {"this_property": ["r²SCAN single point with independent-particle optics (10 atoms, 320 k-points, 142 bands, k·p interpolation between the k-points): 2.1 min on 4 vCPUs (AMD EPYC)."]}}